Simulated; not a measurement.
{"formula": "LiCd2CrF8", "space_group": "Cmmm", "property": "magnetic ordering temperature, exchange couplings and magnons", "method": {"name": "r²SCAN+U (U = 1 eV on Cr) fit to collinear orders' energies, with a classical Monte Carlo", "program": "The DFT code and UppASD 6.0.2", "known_error": "On oxides and fluorides with a U it was mostly too low, and came within a quarter of the measured ordering temperature for 7 of 9 in our first test but only 1 of 11 in a second, where it gave 0.1 to 2 times the measured one, and it was far too high for a ferromagnetic iodide."}, "notes": ["These values belong to the calculated collinear order, which may well not be the real one, and another order would have others.", "The couplings are from the energies of collinear orders, with the relaxed crystal held. 10 runs were made, in cells of up to 24 atoms. The k-meshes have 32 to 36 points.", "The Curie–Weiss temperature is much rougher than an ordering temperature, and can have the wrong sign where couplings compete.", "A coupling's neighbours are the number of such pairs that an atom of its first site has, on average.", "With the same couplings, quantum spins S would have mean-field and Curie–Weiss temperatures (S + 1)/S times as large as these classical ones.", "With a U the couplings and magnons may still be too strong. Classical spins order too low, which can hide that in the temperature.", "The remaining notes are on the crystal's structure and ground state.", "In our tests on five chlorides and bromides, the gap in r²SCAN with a U was up to 1.5 eV too narrow. We have tested no fluoride, whose gap may be several eV too narrow.", "r²SCAN+U can choose the wrong magnetic order, or give one to a crystal that really has none."], "caution": "Some of these results are doubtful; see the notes after them.", "structure": {"cell": {"a": 6.697, "b": 6.961, "c": 6.739}, "sites": [["Li", "2a", 0, 0, 0], ["Cd", "4l", 0, 0.5, 0.2426], ["Cr", "2d", 0, 0, 0.5], ["F", "4g", 0.2822, 0, 0], ["F", "4h", 0.2861, 0, 0.5], ["F", "8n", 0, 0.1824, 0.2866]], "relaxed_in": "r²SCAN+U (U = 1 eV on Cr)", "starting_structure": "a calculated one from the Alexandria database"}, "values": {"curie_temperature_K": 0.67, "mean_field_temperature_K": 1.8, "curie_weiss_temperature_K": 1.8, "model_keeps_the_order": true, "magnon_bandwidth_meV": 0.78, "spin_wave_stiffness_meV_Å2": 0.29, "exchange_stiffness_pJ_per_m": 0.0, "mean_spins_with_what_they_induce_μB": {"Cr": 3.0}, "chief_couplings": [{"pair": "Cr–Cr", "distance_Å": 4.83, "neighbours": 4, "J_meV": 0.14}, {"pair": "Cr–Cr", "distance_Å": 6.7, "neighbours": 2, "J_meV": -0.06}, {"pair": "Cr–Cr", "distance_Å": 6.74, "neighbours": 2, "J_meV": 0.0}, {"pair": "Cr–Cr", "distance_Å": 8.29, "neighbours": 8, "J_meV": 0.0}]}, "ground_state": {"method": "r²SCAN+U", "program": "dft", "energy_above_hull_meV_per_atom": 48, "magnetic_order": "ferromagnetic", "kind_of_order_is_decided_in_this_method": false}, "notes_on_the_results": {"notes": ["They are fitted to E = −Σ J e·e over pairs of unit vectors, so a positive J favours parallel spins. There are 4 couplings, out to 8.3 Å, which take in those of longer bonds. The fit has no separate term for one bond within that reach, at 6.96 Å, so its coupling is either missing or taken in by others. The fit misses the energies by 0.00 meV per spin, where those energies span 0.58 meV per spin.", "All of one atom's couplings add up to: Cr +0.46 meV.", "In the model this order is stable against every small turn, so no spiral, canting or other order lies lower.", "In one direction its order has next to no stiffness, since its layers or chains are hardly coupled or since couplings cancel, and a lone layer or chain of such spins never quite orders. So the Monte Carlo's figure is only an estimate: the temperature at which the order spreads across the finite sample that was simulated, or across one of its layers. Whether and where the real crystal orders would depend on its anisotropy and on quantum fluctuations, which are left out.", "The magnons are from linear spin-wave theory without anisotropy. Their stiffness is the geometric mean of three principal values that run from 0.03 to 2.4 meV Å².", "The remaining notes are on the crystal's structure and ground state.", "The magnetic order is undecided, since the lowest states are too close to rank with confidence.", "The gap depends on the order: in r²SCAN+U and on the same k-points, another state, with opposed spins and no net moment, has a gap that is 0.07 eV wider."]}, "run_times": {"this_property": ["r²SCAN+U single point, 8 runs (24 atoms, spin-polarised): from 45 s (36 k-points) to 62 s (32 k-points) on 4 vCPUs (Intel Xeon), summing to 7.0 min.", "r²SCAN+U single point, 2 runs (24 atoms, 36 k-points, spin-polarised): 7 to 11 s each on 16 vCPUs (Intel Xeon).", "UppASD, classical Heisenberg Monte Carlo temperature scan with the model's ground state and spin waves (1 spin and 8 couplings per cell, supercells of some thousands of spins): 28 s on 16 vCPUs (AMD EPYC).", "Together these used 40 vCPU-minutes."]}}